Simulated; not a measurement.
{"formula": "CaI2", "space_group": "P-3m1", "property": "orbital make-up of the electronic states", "method": {"name": "r²SCAN+rVV10, with Löwdin's projections of the states", "program": "our DFT code", "known_error": "In our tests on 61 crystals, our DFT code and VASP agreed within 0.05 eV on a centre and 1 point on a share nine times in ten, but another choice of orbitals often changes a share by 10 to 60% of itself, and typically moves a centre by 0.1 eV, or by 0.3 for an early metal's d and 0.7 for a metal's p."}, "notes": ["Our DFT code projects the states on free atoms' orbitals, made orthogonal by Löwdin's method, and our own script averages over energy, so counts and shares are approximate.", "A shell's centre is the mean energy of the middle 80% of its filled states, over all its element's atoms, and its marks are the means around their 10% and 90% points. Its count includes its share of the bonds, so a formally empty shell has one too.", "Energies are from the valence-band top, and states are counted down to −17 eV. A shell may have gaps between its marks, so its centre is a mean and needn't be a level. Weight in a distant band can pull a mark far out, and the centre too.", "The shares of the highest filled and the lowest empty state are means over any states that are degenerate with them. Those within 0.3 eV can differ, since a flatter band nearby can outweigh that state.", "The rest of the states lies in shells that aren't named, such as most elements' outer s, or in no orbital, as between the atoms. Most metals' empty p shells aren't projected on, so their neighbours' counts and shares take in part of that weight.", "The empty d shell of Ca is projected on for the shares, and not for the counts.", "The d shell of Ca is wide enough to take in part of the neighbours' states, so its weight in the filled states can be too high.", "These states are calculated without spin–orbit coupling, which would split I 5p.", "The remaining notes are on the crystal's structure and ground state.", "The gap of a halide in r²SCAN+rVV10 is typically 25 to 35% too narrow, by our tests.", "With spin–orbit coupling a gap in r²SCAN+rVV10 is usually too narrow, so it needn't be nearer the real one than the gap without."], "caution": "The crystal's structure or ground state is in some doubt; see the notes after the results.", "values": {"filled_shells": {"I 5p": {"electrons_per_atom": 5.7, "centre_eV": -1.34, "lower_mark_eV": -2.3, "upper_mark_eV": -0.6}}, "shares_within_0.3_eV_of_the_valence_band_top_percent": {"I 5p": 98, "Ca 3d": 1, "the rest": 1}, "shares_within_0.3_eV_of_the_conduction_band_bottom_percent": {"Ca 3d": 83, "I 5p": 4, "the rest": 13}, "shares_of_the_highest_filled_state_percent": {"I 5p": 99, "the rest": 1}, "shares_of_the_lowest_empty_state_percent": {"Ca 3d": 82, "I 5p": 3, "the rest": 15}}, "structure": {"cell": {"a": 4.468, "c": 6.975}, "sites": [["Ca", "1a", 0, 0, 0], ["I", "2d", "1/3", "2/3", 0.254]], "relaxed_in": "r²SCAN+rVV10", "starting_structure": "a calculated one from the Materials Project"}, "ground_state": {"method": "r²SCAN+rVV10", "program": "our DFT code", "energy_above_hull_meV_per_atom": 0, "magnetic_order": "none"}, "notes_on_the_results": {"notes": ["The remaining notes are on the crystal's structure and ground state.", "Learned potentials relaxed some other structures of this formula and put them higher, and DFT didn't calculate them, so one may still be lower."]}, "run_times": {"this_property": ["Our DFT code, r²SCAN+rVV10 single point with density of states, 2 runs (3 atoms, 196 k-points, 1,568-point k-mesh for the density of states): 14 to 15 s each on 4 vCPUs (AMD EPYC).", "Of these, the runs added for the analysis of the shells (methods run: r²SCAN+rVV10) used 56 vCPU-seconds.", "Of these, the runs added for the analysis of the band edges (methods run: r²SCAN+rVV10) used 60 vCPU-seconds.", "A calculation may also rest on runs that weren't added for it."]}}